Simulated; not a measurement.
{"formula": "CsSrMoF6", "space_group": "Imma", "property": "band gap", "method": {"name": "HSE06, without phonons or spin–orbit coupling", "program": "dft", "known_error": "In our one test on a magnet of a 4d or 5d metal HSE06's gap was about 2 eV wider than the measured one, and in 44 magnetic insulators of 3d metals it missed by 0.7 eV on average."}, "notes": ["The least direct gap is taken within one spin.", "Excitations within a partly filled d shell can absorb light far below this gap.", "An atomic sphere holds only a third to three quarters of a 4d or 5d ion's spin.", "Coordinates of k are in the reciprocal axes of the conventional cell.", "The remaining notes are on the crystal's structure and ground state.", "The gap in r²SCAN+U may be too narrow, but a U on Mo or W can also open a gap in a crystal that is really a metal.", "r²SCAN+U can choose the wrong magnetic order, or give one to a crystal that really has none."], "caution": "The crystal's structure or ground state is in some doubt; see the notes after the results.", "values": {"band_gap_eV": 3.68, "gap_type": "between opposite spins", "valence_top_at": "zone-boundary point k = (0.5, 0, 0.5)", "conduction_bottom_at": "Γ", "least_direct_gap_eV": 3.86, "least_direct_gap_at": "Γ", "sizes_of_the_largest_moments_within_atomic_spheres_μB": {"Mo": 1.71}}, "structure": {"cell": {"a": 7.692, "b": 8.159, "c": 10.779}, "sites": [["Cs", "4e", 0, 0.25, 0.6018], ["Sr", "4a", 0, 0, 0], ["Mo", "4c", 0.25, 0.25, 0.25], ["F", "4e", 0, 0.25, 0.1748], ["F", "4e", 0, 0.25, 0.8888], ["F", "16j", 0.2244, 0.0725, 0.3827]], "relaxed_in": "r²SCAN+U (U = 2.7 eV on Mo)", "starting_structure": "a calculated one from the Alexandria database"}, "ground_state": {"method": "r²SCAN+U", "program": "dft", "energy_above_hull_meV_per_atom": 33, "band_gap_eV": 3.8, "magnetic_order": "ferromagnetic", "kind_of_order_is_decided_in_this_method": false}, "notes_on_the_results": {"notes": ["The valence top is in the majority spin, and the conduction bottom in the other.", "The remaining notes are on the crystal's structure and ground state.", "The magnetic order is undecided, since the lowest states are too close to rank with confidence.", "The gap depends on the order: in r²SCAN+U and on the same k-points, another state, with opposed spins and no net moment, has a gap that is 0.08 eV wider."]}, "run_times": {"this_property": ["HSE06 single point with band energies (18 atoms, 16 k-points, bands at 4 k-points, spin-polarised): 48 s on 16 vCPUs (Intel Xeon).", "PBEsol+U single point (18 atoms, 2×2×2 k-mesh, spin-polarised): 9 s on 4 vCPUs (Intel Xeon).", "HSE06 single point (18 atoms, 16 k-points, spin-polarised): 20 s on 16 vCPUs (Intel Xeon).", "Together these used 19 vCPU-minutes."]}}